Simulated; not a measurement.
{"formula": "LiTiVSe4", "space_group": "Cm", "property": "plasma frequency and Fermi velocity", "method": {"name": "r²SCAN", "program": "The DFT code and BoltzTraP2 26.3.1", "known_error": "In our tests on 28 metals, its plasma frequencies missed the measured ones by 13% in the median and were mostly too high, most of all in the magnets Fe and FeSn, at 1.7 and 2.6 times the measured."}, "notes": ["BoltzTraP2 interpolated the bands from 3087 irreducible k-points. The sums over the Fermi surface are at 300 K, without spin–orbit coupling. The plasma frequency is Drude's, unscreened. All electrons are taken to have one mean free path λ, which isn't calculated. Correlations that make electrons heavier are left out.", "These are the figures of the magnetic order that is given, and can change much with that order.", "The remaining notes are on the crystal's structure and ground state.", "r²SCAN can give a metal moments that are too large, or that the real one lacks, and can choose the wrong order."], "caution": "Some of these results are doubtful; see the notes after them.", "structure": {"cell": {"a": 13.181, "b": 3.586, "c": 6.237, "beta": 82.46}, "sites": [["Li", "2a", 0, 0, 0], ["Ti", "2a", 0.2483, 0, 0.2746], ["V", "2a", 0.7515, 0, 0.7497], ["Se", "2a", 0.1332, 0, 0.6272], ["Se", "2a", 0.3622, 0, -0.1041], ["Se", "2a", 0.6362, 0, 0.1228], ["Se", "2a", 0.8671, 0, 0.3886]], "relaxed_in": "r²SCAN", "starting_structure": "a calculated one, made by putting other elements into a structure from the Materials Project or the Crystallography Open Database and relaxing it with the learned potential PET-OMat"}, "values": {"plasma_frequency_eV": 0.68, "rms_fermi_velocity_1e5_m_per_s": 2.32, "resistivity_times_mean_free_path_1e-16_ohm_m2": 275, "lowest_plasma_frequency_eV": 0.16, "highest_plasma_frequency_eV": 0.87, "resistivity_times_mean_free_path_along_best_axis_1e-16_ohm_m2": 177, "resistivity_times_mean_free_path_along_worst_axis_1e-16_ohm_m2": null, "spin_polarisation_of_current_percent": 96}, "ground_state": {"method": "r²SCAN", "program": "dft", "energy_above_hull_meV_per_atom": 8, "magnetic_order": "ferromagnetic", "kind_of_order_is_decided_in_this_method": false}, "notes_on_the_results": {"notes": ["The plasma frequency is 0.87 eV along b, 0.78 along c and 0.16 normal to the bc plane, with a root mean square of 0.68.", "The resistivity times λ is 177 × 10⁻¹⁶ Ω m² along b, 206 along c and 2400 normal to the bc plane, with a harmonic mean of 275. A product of over 999 isn't given as a value, since it is only rough, and the k-mesh's noise can make it far too low.", "The mean plasma frequency is 0.67 eV for the majority spin and 0.09 eV for the minority spin, which add in squares. In these sums the two spins have 0.07 and 0.00 states per eV and atom. With one relaxation time, the current's spin polarisation is 96%, in favour of the majority spin.", "A plasma frequency under 0.2 eV may be mostly the k-mesh's noise.", "In this method it has few carriers, whose number rests on a slight overlap of the bands, so these figures are only rough.", "The remaining notes are on the crystal's structure and ground state.", "The crystal's relaxation moved far from the starting structure.", "Started from a learned potential's guess instead, DFT relaxes the crystal into another form, with space group Cm and 20.57 Å³ per atom, which is 15 meV per atom lower, and which the energy above the hull doesn't count.", "The magnetic order is undecided, since the lowest states are too close to rank with confidence.", "The ground state's bands, in r²SCAN, touch or overlap only slightly, and that functional can close a real gap."]}, "run_times": {"this_property": ["r²SCAN single point with band energies, 10 runs (7 atoms, 640 k-points, spin-polarised): from 20 s (bands at 162 k-points) to 93 s (bands at 320 k-points) on 16 vCPUs, summing to 11 min.", "BoltzTraP2, band interpolation and Boltzmann transport, 4 runs (7 atoms, 7 bands): from 3 s (162 irreducible k-points) to 46 s (3,087 irreducible k-points) on 4 vCPUs (AMD EPYC), summing to 60 s.", "Together these used 3.0 vCPU-hours."]}}